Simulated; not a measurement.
{"formula": "C16H14O6", "space_group": "P-1", "property": "Bader charges", "method": {"name": "r²SCAN+rVV10, with Bader's analysis of the density", "program": "our DFT code", "known_error": "In our tests on over 100 crystals, our DFT code's and VASP's mean charges of an element differed by 0.01 e in the median, and by about 0.3 e at most, in perchlorates, where our DFT code's match a calculation with all the electrons."}, "notes": ["Sites are numbered by element in the order of the structure's list, and are given only where an element's atoms differ by 0.05 e or more.", "A Bader charge is not an oxidation state: in a salt it's usually smaller, and in an alloy it also counts how the atoms share the space.", "Our own script averages the atoms' charges, and gives any maximum of the density on a bond between two like atoms of a non-metal or metalloid to those atoms."], "caution": "The crystal's structure or ground state is in some doubt; see the notes after the results.", "structure": {"cell": {"a": 7.951, "b": 8.59, "c": 10.648, "alpha": 86.24, "beta": 79.1, "gamma": 62.42}, "sites": [["C", "2i", 0.002, 0.3176, 0.4239], ["C", "2i", 0.028, 0.1287, 0.6477], ["C", "2i", 0.0285, 0.5847, 0.6961], ["C", "2i", 0.0427, 0.0138, 0.7547], ["C", "2i", 0.1584, 0.2675, 0.4804], ["C", "2i", 0.1619, 0.77, 0.3942], ["C", "2i", 0.1772, 0.1604, 0.5892], ["C", "2i", 0.2196, 0.9376, 0.8064], ["C", "2i", 0.2366, 0.8328, 0.9154], ["C", "2i", 0.2615, 0.3484, 0.9249], ["C", "2i", 0.3576, 0.0897, 0.6426], ["C", "2i", 0.3736, 0.9745, 0.754], ["C", "2i", 0.4023, 0.7671, 0.9708], ["C", "2i", 0.4571, 0.5111, 0.3375], ["C", "2i", 0.4497, 0.1918, 0.0824], ["C", "2i", 0.463, 0.089, 0.1919], ["H", "2i", -0.0124, 0.8597, 0.9191], ["H", "2i", 0.0283, 0.6663, 0.7705], ["H", "2i", 0.0837, 0.4556, 0.2719], ["H", "2i", 0.1282, 0.3636, 0.9001], ["H", "2i", 0.169, 0.4684, 0.6799], ["H", "2i", 0.2719, 0.3005, 0.4379], ["H", "2i", 0.246, 0.8419, 0.388], ["H", "2i", 0.2474, 0.4769, 0.9469], ["H", "2i", 0.3469, 0.057, 0.2303], ["H", "2i", 0.3812, 0.2834, 0.8457], ["H", "2i", 0.4056, 0.6919, 0.0568], ["H", "2i", 0.4637, 0.4276, 0.4203], ["H", "2i", 0.4649, 0.5715, 0.7482], ["H", "2i", 0.478, 0.4052, 0.6483], ["O", "2i", 0.0941, 0.7952, 0.9697], ["O", "2i", 0.0955, 0.017, 0.1973], ["O", "2i", 0.1393, 0.7257, 0.5283], ["O", "2i", 0.2626, 0.6161, 0.3185], ["O", "2i", 0.2874, 0.2418, 0.035], ["O", "2i", 0.4823, 0.1344, 0.5989]], "relaxed_in": "r²SCAN+rVV10", "starting_structure": "a measured one from the Crystallography Open Database"}, "values": {"mean_charges_e": {"C": 0.34, "H": 0.11, "O": -1.16}, "charges_of_unlike_sites_e": {"C1": 0.52, "C2": -0.02, "C3": -0.01, "C4": 0.92, "C5": 0.04, "C6": 0.98, "C7": -0.03, "C8": -0.01, "C9": 0.61, "C10": 0.44, "C11": 1.01, "C12": -0.03, "C13": 0.0, "C14": 0.44, "C15": 0.56, "C16": -0.01, "H1": 0.65, "H2": 0.07, "H3": 0.07, "H4": 0.06, "H5": 0.03, "H6": 0.09, "H7": 0.12, "H8": 0.06, "H9": 0.14, "H10": 0.04, "H11": 0.09, "H12": 0.04, "H13": 0.04, "H14": 0.04, "O1": -1.21, "O2": -1.19, "O3": -1.13, "O4": -1.12, "O5": -1.15, "O6": -1.18}, "mean_basin_volumes_Å3": {"C": 8.9, "H": 5.7, "O": 15.1}}, "ground_state": {"method": "r²SCAN+rVV10", "program": "our DFT code", "energy_above_hull_meV_per_atom": 250, "magnetic_order": "none"}, "notes_on_the_results": {"notes": ["The remaining notes are on the crystal's structure and ground state.", "Its volume ends 5% smaller than in the measured structure from which it began. The calculation leaves out thermal and zero-point expansion.", "In our tests on crystals of molecules, so narrow a gap in r²SCAN+rVV10 was typically 25 to 40% narrower than HSE06's, which may itself be too narrow."]}, "run_times": {"this_property": ["Our DFT code, r²SCAN+rVV10 single point with Bader charges (72 atoms, 75 k-points): 90 s on 16 vCPUs (Intel Xeon)."]}}